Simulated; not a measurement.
{"material": "BePd on ZnO(0001)", "family": "contacts to zinc oxide and gallium oxide", "design": {"semiconductor": "ZnO", "face": "(0001)", "contact": "BePd"}, "name": "BePd on ZnO(0001)", "semiconductor": "ZnO", "semiconductor_face": "(0001)", "contact": "BePd", "contact_structure": "relaxed from COD 9008808", "contact_space_group": "Pm-3m", "spin": "none, so any magnetic order is left out", "terminating_element": null, "segregated_element": null, "method": "Periodic cells of alternating semiconductor and contact, each with two interfaces and its own orientation of the contact, which takes the strain. The learned potential PET-MAD chose each cell's endings and arrangement. Our DFT code then relaxed all but the semiconductor's middle in r²SCAN (PAW, 480 eV). A barrier joins r²SCAN's Fermi level to the bulk's HSE06 band edges through the electrostatic potential in that middle, with spin–orbit coupling in the valence edge. It is the named face's, and the interface energy is the mean of that face's and the opposite one's. The interface energy is against the bulk semiconductor and the strained contact, whose strain energy is the learned potential's, at the chemical potentials given, which are in the middle of any range that is left free, and against the pure element for any added atoms. That with no reservoir has each cell at the potentials that favour it least, of those that the two crystals allow. A relaxation has settled once its forces are under 0.12 eV/Å and the next step promises under 0.03 eV, or once they are under 0.35 eV/Å and two steps have gained under 0.03 eV.", "check_against_measurements": {"summary": "This method failed its comparison with measurements on such contacts. Against published electron barriers of 28 contacts on ZnO and β-Ga₂O₃, it was 0.57 eV off (root mean square), and 0.28 eV too low on average. The difference between two contacts was 0.75 eV off, which is worse than the 0.25 eV of predicting none, as it makes barriers vary with the metal far more than measured ones do. Compounds and interface energies are unchecked. That comparison came before the search was made to favour stoichiometric faces, and a rerun of most of its cases was still worse than predicting none. The calculated gaps of ZnO and β-Ga₂O₃ are only 2.50 and 4.19 eV, against a measured 3.35 (as quoted in Allen's thesis, University of Canterbury, 2008) and 4.88 (as quoted by Mock et al., Physical Review B 96, 245205, 2017), so hole barriers are probably too low. So these values are this method's, and aren't known to be a real contact's.", "properties": {}}, "notes": ["on this polar face the barrier is rough, as the potential's slope in the semiconductor's middle is followed in a straight line to the face", "every interface is clean and at 0 K; the search lets the outer 3 to 4 Å of each crystal mix, which for a reactive metal can take up most or all of the contact, as that may be only 11 Å thick", "the search is short and can miss the lowest arrangement, and the barriers have no image lowering or band bending", "the k-mesh is shifted to leave out the zone's centre, so states at a band's very edge aren't sampled; a negative barrier means that the Fermi level lies in the band, and its size is rough", "VASP supplied the band edges' small steps from the k-mesh to the true extrema, and the spin–orbit shift", "in choosing the cells, any more or less O than a stoichiometric face has was priced at whichever end of the semiconductor's range of chemical potentials favours it least", "the search could add or remove outer atoms, so the element that meets the contact needn't be the one that usually ends this face"], "caution": "Some of these results are doubtful; see the notes after them.", "electron_barrier_eV": -0.77, "hole_barrier_eV": 3.27, "hse06_band_gap_eV": 2.5, "interface_energy_J_per_m2": -1.98, "interface_energy_with_no_reservoir_J_per_m2": 0.16, "values_are": "means over the cells", "cells_without_a_result": 0, "barrier_standard_error_eV": 0.19, "barrier_standard_error_is": "from the 0.27 eV by which such a contact's cells usually scatter", "chemical_potentials_against_the_elements_eV": {"Zn": -1.64, "O": -1.64, "Be": -0.58, "Pd": -0.58}, "cells": [{"contact_face": "(100)", "contact_strains_percent": [0.8, -0.3], "area_angstrom2": 63.6, "formula": "Be41O64Pd32Zn56", "electron_barrier_eV": -0.65, "hole_barrier_eV": 3.15, "interface_energy_J_per_m2": -2.08, "rough_electron_barrier_at_the_opposite_face_eV": -0.03, "depth_of_the_deepest_atom_whose_bonding_differs_from_the_bulks_angstrom": 5.2, "k_mesh": [6, 2, 1], "largest_force_eV_per_angstrom": 0.083, "relaxation_settled": true, "thickest_mixed_layer_angstrom": 2.0, "contact_atoms": 73, "contact_atoms_over_3.6_angstrom_from_the_semiconductors": 39, "structure_from_the_learned_potential": {"lattice_angstrom": [[0.0, 5.61, 0.0], [-11.336, -2.805, 0.0], [-5.008, 1.152, 35.293]], "species": ["Be", "Be", "Be", "Be", "Be", "Be", "Be", "Be", "Pd", "Pd", "Pd", "Pd", "Pd", "Pd", "Pd", "Pd", "Be", "Be", "Be", "Be", "Be", "Be", "Zn", "O", "Be", "O", "O", "O", "O", "O", "O", "Zn", "Zn", "Zn", "Zn", "Be", "Zn", "Zn", "O", "O", "O", "O", "O", "O", "O", "Zn", "Zn", "Zn", "Zn", "Zn", "Zn", "Zn", "O", "O", "O", "O", "O", "O", "O", "Zn", "Zn", "Zn", "Zn", "Zn", "Zn", "Zn", "O", "O", "O", "O", "O", "O", "O", "Zn", "Zn", "Zn", "Zn", "Zn", "Zn", "Zn", "O", "O", "O", "O", "O", "O", "O", "Zn", "Zn", "Zn", "Zn", "Zn", "Zn", "Zn", "O", "O", "O", "O", "O", "O", "O", "Zn", "Zn", "Zn", "Zn", "Zn", "Zn", "Zn", "O", "O", "O", "O", "O", "O", "O", "Zn", "Zn", "Zn", "Zn", "Zn", "Zn", "Zn", "Zn", "Zn", "Zn", "Zn", "O", "Zn", "O", "O", "O", "O", "O", "Zn", "O", "Zn", "Be", "Be", "O", "O", "O", "Be", "Be", "O", "Be", "O", "O", "O", "Be", "O", "Be", "Be", "Be", "Pd", "Pd", "Pd", "Pd", "Pd", "Pd", "Pd", "Pd", "Be", "Be", "Be", "Be", "Be", "Be", "Be", "Be", "Pd", "Pd", "Pd", "Pd", "Pd", "Pd", "Pd", "Pd", "Be", "Be", "Be", "Be", "Be", "Be", "Be", "Be", "Pd", "Pd", "Pd", "Pd", "Pd", "Pd", "Pd", "Pd"], "cartesian_positions_angstrom": [[-1.14, 0.443, -15.11], [-9.614, -2.349, -15.105], [-6.752, 3.218, -15.06], [-1.159, 3.244, -15.117], [-9.642, 0.429, -15.107], [-3.957, 0.446, -15.062], [-6.741, 0.416, -15.05], [-3.9, 3.204, -15.042], [-11.032, 1.868, -13.813], [-2.558, 4.648, -13.726], [-11.066, -0.891, -13.728], [-8.215, -0.965, -13.688], [-8.226, 1.798, -13.678], [-2.524, 1.845, -13.659], [-5.333, 1.786, -13.606], [-5.322, -1.005, -13.592], [-9.683, -2.337, -12.419], [-1.108, 3.411, -12.356], [-9.558, 0.371, -12.276], [-6.736, 0.404, -12.217], [-3.926, 0.365, -12.188], [-3.906, 3.089, -12.156], [-6.877, 3.226, -12.042], [-10.373, -2.352, -11.06], [-0.561, 0.091, -11.048], [-0.903, 4.141, -11.03], [-9.56, 0.286, -10.729], [-3.636, 2.99, -10.654], [-6.685, 0.303, -10.676], [-3.765, 0.261, -10.667], [-1.458, 1.218, -10.496], [-5.24, -1.034, -10.168], [-8.135, -1.005, -10.114], [-11.297, -0.415, -10.075], [-9.232, 2.09, -9.998], [-2.989, 1.588, -10.017], [-2.503, 4.456, -9.938], [-6.604, 2.137, -9.925], [-3.174, 1.785, -8.337], [-4.893, -0.991, -8.212], [-1.716, 4.633, -8.165], [-11.283, -0.85, -8.148], [-8.109, -0.903, -8.143], [-9.706, 1.938, -8.13], [-6.443, 1.875, -8.038], [-0.076, 0.04, -7.612], [-4.735, 2.756, -7.553], [-1.629, 2.758, -7.506], [-6.467, -0.024, -7.483], [-9.696, 0.065, -7.458], [-3.31, 0.008, -7.484], [-8.082, 2.862, -7.422], [-9.718, 0.021, -5.51], [-6.466, -0.004, -5.532], [-8.093, 2.818, -5.49], [-3.252, -0.004, -5.544], [-4.828, 2.793, -5.585], [-0.023, 0.008, -5.614], [-1.627, 2.796, -5.551], [-0.002, 1.858, -4.906], [-8.098, -0.91, -4.88], [-9.748, 1.9, -4.898], [-4.86, -0.962, -4.894], [-6.453, 1.873, -4.903], [-1.615, 4.672, -4.912], [-3.234, 1.86, -4.885], [0.0, 1.87, -2.929], [-8.097, -0.935, -2.929], [-9.716, 1.87, -2.929], [-4.858, -0.935, -2.929], [-6.478, 1.87, -2.929], [-1.619, 4.675, -2.929], [-3.239, 1.87, -2.929], [-9.716, 0.0, -2.296], [-6.478, 0.0, -2.296], [-8.097, 2.805, -2.296], [-3.239, 0.0, -2.296], [-4.858, 2.805, -2.296], [0.0, 0.0, -2.296], [-1.619, 2.805, -2.296], [-9.716, 0.0, -0.316], [-6.478, 0.0, -0.316], [-8.097, 2.805, -0.316], [-3.239, 0.0, -0.316], [-4.858, 2.805, -0.316], [0.0, 0.0, -0.316], [-1.619, 2.805, -0.316], [0.0, 1.87, 0.316], [-8.097, -0.935, 0.316], [-9.716, 1.87, 0.316], [-4.858, -0.935, 0.316], [-6.478, 1.87, 0.316], [-1.619, 4.675, 0.316], [-3.239, 1.87, 0.316], [0.0, 1.87, 2.296], [-8.097, -0.935, 2.296], [-9.716, 1.87, 2.296], [-4.858, -0.935, 2.296], [-6.478, 1.87, 2.296], [-1.619, 4.675, 2.296], [-3.239, 1.87, 2.296], [-9.716, 0.0, 2.929], [-6.478, 0.0, 2.929], [-8.097, 2.805, 2.929], [-3.239, 0.0, 2.929], [-4.858, 2.805, 2.929], [0.0, 0.0, 2.929], [-1.619, 2.805, 2.929], [-9.677, 0.03, 4.912], [-6.525, -0.031, 4.986], [-8.076, 2.843, 4.912], [-3.253, 0.003, 4.958], [-4.865, 2.775, 4.93], [0.004, 0.019, 4.894], [-1.623, 2.782, 4.93], [0.052, 1.911, 5.475], [-8.159, -0.947, 5.665], [-9.688, 1.868, 5.614], [-4.887, -0.967, 5.482], [-6.497, 1.856, 5.509], [-1.604, 4.661, 5.418], [-3.248, 1.884, 5.539], [-8.493, 2.351, 7.704], [-1.544, 2.762, 8.033], [-11.027, 2.663, 7.515], [-3.14, -0.028, 7.82], [-11.271, -0.987, 7.464], [-4.951, 2.778, 8.214], [-4.771, -0.996, 7.507], [-1.506, 4.651, 7.468], [-3.248, 1.891, 7.608], [-6.542, 1.821, 7.558], [-9.268, 1.635, 9.381], [-6.405, -0.039, 8.034], [-8.241, -1.077, 7.755], [-10.095, 0.01, 8.733], [-9.974, 2.737, 10.155], [-8.022, -1.255, 9.31], [-11.537, -2.733, 10.25], [-11.78, 0.098, 9.886], [-6.644, -0.999, 9.74], [-0.895, 1.498, 10.444], [-0.952, 4.306, 10.358], [-9.229, 4.153, 10.247], [-5.448, -1.199, 10.599], [-2.446, 1.515, 10.641], [-2.505, 4.348, 10.506], [-4.739, 2.92, 10.359], [-3.162, 2.934, 10.692], [-4.699, 0.193, 10.818], [-3.141, 0.128, 10.865], [-5.176, 1.637, 11.222], [-9.006, 4.418, 11.75], [-7.51, 2.958, 13.02], [-7.527, 5.787, 13.045], [-10.368, 2.978, 13.1], [-10.379, 0.199, 13.085], [-1.844, 5.797, 13.224], [-1.868, 2.995, 13.189], [-4.709, 5.762, 13.209], [-4.722, 2.958, 13.19], [-8.941, 4.385, 14.31], [-8.934, 1.583, 14.34], [-11.752, 4.419, 14.425], [-6.2, 4.363, 14.41], [-11.817, 1.571, 14.481], [-3.232, 4.382, 14.49], [-3.268, 1.589, 14.473], [-6.124, 1.593, 14.458], [-10.366, 0.181, 15.941], [-1.861, 2.98, 15.984], [-4.701, 2.994, 15.958], [-7.551, 2.98, 15.901], [-10.363, 2.985, 15.935], [-1.849, 5.795, 15.989], [-4.705, 5.784, 15.913], [-7.559, 5.789, 15.898], [-8.962, 4.384, 17.328], [-11.753, 4.389, 17.362], [-3.289, 1.579, 17.353], [-6.141, 1.578, 17.298], [-8.968, 1.583, 17.329], [-11.75, 1.581, 17.362], [-3.275, 4.391, 17.355], [-6.149, 4.389, 17.31], [-10.358, 0.171, 18.803], [-1.857, 2.984, 18.784], [-4.716, 2.979, 18.738], [-7.54, 2.977, 18.734], [-10.359, 2.984, 18.794], [-1.856, 5.79, 18.782], [-4.718, 5.789, 18.686], [-7.548, 5.79, 18.72]]}, "structure_relaxed_in_r2scan": {"lattice_angstrom": [[0.0, 5.61, 0.0], [-11.336, -2.805, 0.0], [-5.012, 1.149, 35.331]], "species": ["Be", "Be", "Be", "Be", "Be", "Be", "Be", "Be", "Pd", "Pd", "Pd", "Pd", "Pd", "Pd", "Pd", "Pd", "Be", "Be", "Be", "Be", "Be", "Be", "Zn", "O", "Be", "O", "O", "O", "O", "O", "O", "Zn", "Zn", "Zn", "Zn", "Be", "Zn", "Zn", "O", "O", "O", "O", "O", "O", "O", "Zn", "Zn", "Zn", "Zn", "Zn", "Zn", "Zn", "O", "O", "O", "O", "O", "O", "O", "Zn", "Zn", "Zn", "Zn", "Zn", "Zn", "Zn", "O", "O", "O", "O", "O", "O", "O", "Zn", "Zn", "Zn", "Zn", "Zn", "Zn", "Zn", "O", "O", "O", "O", "O", "O", "O", "Zn", "Zn", "Zn", "Zn", "Zn", "Zn", "Zn", "O", "O", "O", "O", "O", "O", "O", "Zn", "Zn", "Zn", "Zn", "Zn", "Zn", "Zn", "O", "O", "O", "O", "O", "O", "O", "Zn", "Zn", "Zn", "Zn", "Zn", "Zn", "Zn", "Zn", "Zn", "Zn", "Zn", "O", "Zn", "O", "O", "O", "O", "O", "Zn", "O", "Zn", "Be", "Be", "O", "O", "O", "Be", "Be", "O", "Be", "O", "O", "O", "Be", "O", "Be", "Be", "Be", "Pd", "Pd", "Pd", "Pd", "Pd", "Pd", "Pd", "Pd", "Be", "Be", "Be", "Be", "Be", "Be", "Be", "Be", "Pd", "Pd", "Pd", "Pd", "Pd", "Pd", "Pd", "Pd", "Be", "Be", "Be", "Be", "Be", "Be", "Be", "Be", "Pd", "Pd", "Pd", "Pd", "Pd", "Pd", "Pd", "Pd"], "cartesian_positions_angstrom": [[-1.123, 0.452, -15.111], [-9.61, -2.336, -15.119], [-6.761, 3.223, -15.053], [-1.162, 3.246, -15.137], [-9.616, 0.422, -15.123], [-3.959, 0.462, -15.055], [-6.747, 0.416, -15.046], [-3.91, 3.206, -15.07], [-11.015, 1.86, -13.855], [-2.559, 4.647, -13.759], [-11.052, -0.887, -13.766], [-8.21, -0.969, -13.673], [-8.22, 1.806, -13.669], [-2.528, 1.851, -13.695], [-5.335, 1.8, -13.614], [-5.326, -0.991, -13.585], [-9.781, -2.323, -12.416], [-1.081, 3.489, -12.37], [-9.602, 0.356, -12.265], [-6.745, 0.419, -12.208], [-3.827, 0.366, -12.195], [-3.822, 3.092, -12.159], [-6.849, 3.237, -12.05], [-10.371, -2.365, -11.014], [-0.554, 0.069, -11.01], [-0.878, 4.112, -10.987], [-9.56, 0.258, -10.723], [-3.601, 2.998, -10.648], [-6.692, 0.31, -10.672], [-3.776, 0.269, -10.672], [-1.456, 1.166, -10.417], [-5.222, -1.06, -10.209], [-8.108, -1.028, -10.104], [-11.307, -0.43, -10.069], [-9.251, 2.049, -9.998], [-2.99, 1.587, -10.012], [-2.492, 4.481, -9.938], [-6.634, 2.151, -9.931], [-3.188, 1.78, -8.328], [-4.899, -0.993, -8.228], [-1.723, 4.62, -8.143], [-11.28, -0.85, -8.129], [-8.111, -0.906, -8.134], [-9.708, 1.933, -8.114], [-6.455, 1.873, -8.039], [-0.084, 0.038, -7.622], [-4.746, 2.759, -7.567], [-1.637, 2.744, -7.509], [-6.462, -0.024, -7.499], [-9.694, 0.06, -7.453], [-3.319, 0.001, -7.491], [-8.086, 2.859, -7.418], [-9.716, 0.019, -5.499], [-6.466, -0.006, -5.535], [-8.093, 2.815, -5.481], [-3.258, -0.004, -5.544], [-4.83, 2.793, -5.587], [-0.027, 0.006, -5.613], [-1.631, 2.792, -5.546], [-0.004, 1.858, -4.91], [-8.094, -0.911, -4.882], [-9.752, 1.901, -4.9], [-4.862, -0.964, -4.897], [-6.452, 1.87, -4.907], [-1.619, 4.67, -4.918], [-3.237, 1.86, -4.887], [0.0, 1.87, -2.929], [-8.097, -0.935, -2.929], [-9.716, 1.87, -2.929], [-4.858, -0.935, -2.929], [-6.478, 1.87, -2.929], [-1.619, 4.675, -2.929], [-3.239, 1.87, -2.929], [-9.716, 0.0, -2.296], [-6.478, 0.0, -2.296], [-8.097, 2.805, -2.296], [-3.239, 0.0, -2.296], [-4.858, 2.805, -2.296], [0.0, 0.0, -2.296], [-1.619, 2.805, -2.296], [-9.716, 0.0, -0.316], [-6.478, 0.0, -0.316], [-8.097, 2.805, -0.316], [-3.239, 0.0, -0.316], [-4.858, 2.805, -0.316], [0.0, 0.0, -0.316], [-1.619, 2.805, -0.316], [0.0, 1.87, 0.316], [-8.097, -0.935, 0.316], [-9.716, 1.87, 0.316], [-4.858, -0.935, 0.316], [-6.478, 1.87, 0.316], [-1.619, 4.675, 0.316], [-3.239, 1.87, 0.316], [0.0, 1.87, 2.296], [-8.097, -0.935, 2.296], [-9.716, 1.87, 2.296], [-4.858, -0.935, 2.296], [-6.478, 1.87, 2.296], [-1.619, 4.675, 2.296], [-3.239, 1.87, 2.296], [-9.716, 0.0, 2.929], [-6.478, 0.0, 2.929], [-8.097, 2.805, 2.929], [-3.239, 0.0, 2.929], [-4.858, 2.805, 2.929], [0.0, 0.0, 2.929], [-1.619, 2.805, 2.929], [-9.667, 0.036, 4.91], [-6.521, -0.036, 4.979], [-8.075, 2.838, 4.912], [-3.247, 0.004, 4.942], [-4.861, 2.777, 4.921], [0.01, 0.017, 4.887], [-1.618, 2.78, 4.923], [0.06, 1.912, 5.483], [-8.152, -0.948, 5.677], [-9.697, 1.877, 5.615], [-4.874, -0.964, 5.491], [-6.485, 1.855, 5.509], [-1.603, 4.664, 5.424], [-3.246, 1.883, 5.547], [-8.474, 2.357, 7.704], [-1.547, 2.747, 8.028], [-11.03, 2.674, 7.564], [-3.114, -0.044, 7.88], [-11.254, -0.993, 7.463], [-4.943, 2.78, 8.246], [-4.748, -1.0, 7.502], [-1.484, 4.642, 7.455], [-3.25, 1.871, 7.594], [-6.541, 1.82, 7.553], [-9.283, 1.648, 9.344], [-6.361, -0.025, 8.059], [-8.229, -1.098, 7.748], [-10.096, -0.017, 8.783], [-9.981, 2.746, 10.153], [-8.01, -1.266, 9.304], [-11.55, -2.719, 10.144], [-11.801, 0.108, 9.858], [-6.635, -1.0, 9.73], [-0.912, 1.503, 10.407], [-0.98, 4.326, 10.293], [-9.228, 4.159, 10.233], [-5.458, -1.196, 10.623], [-2.464, 1.52, 10.572], [-2.537, 4.371, 10.4], [-4.749, 2.921, 10.347], [-3.173, 2.944, 10.661], [-4.716, 0.209, 10.842], [-3.162, 0.142, 10.813], [-5.189, 1.664, 11.26], [-9.011, 4.42, 11.751], [-7.515, 2.953, 13.032], [-7.543, 5.79, 13.054], [-10.359, 2.974, 13.127], [-10.374, 0.195, 13.118], [-1.838, 5.798, 13.245], [-1.862, 2.987, 13.204], [-4.707, 5.761, 13.22], [-4.729, 2.964, 13.216], [-8.924, 4.382, 14.309], [-8.929, 1.578, 14.368], [-11.734, 4.418, 14.432], [-6.236, 4.368, 14.409], [-11.81, 1.564, 14.478], [-3.231, 4.371, 14.483], [-3.282, 1.595, 14.475], [-6.132, 1.585, 14.455], [-10.368, 0.18, 15.981], [-1.861, 2.977, 16.012], [-4.703, 2.996, 15.98], [-7.552, 2.981, 15.924], [-10.369, 2.986, 15.967], [-1.857, 5.796, 16.016], [-4.707, 5.78, 15.916], [-7.552, 5.79, 15.923], [-8.957, 4.385, 17.341], [-11.757, 4.39, 17.38], [-3.295, 1.58, 17.36], [-6.138, 1.577, 17.3], [-8.972, 1.581, 17.361], [-11.755, 1.581, 17.369], [-3.269, 4.389, 17.365], [-6.156, 4.389, 17.335], [-10.36, 0.172, 18.847], [-1.856, 2.986, 18.817], [-4.715, 2.982, 18.75], [-7.543, 2.98, 18.754], [-10.369, 2.984, 18.826], [-1.863, 5.791, 18.817], [-4.712, 5.786, 18.691], [-7.545, 5.796, 18.746]]}}, {"contact_face": "(100)", "contact_strains_percent": [-0.3, -4.0], "area_angstrom2": 45.4, "formula": "Be29O46Pd24Zn41", "electron_barrier_eV": -0.89, "hole_barrier_eV": 3.39, "interface_energy_J_per_m2": -1.87, "rough_electron_barrier_at_the_opposite_face_eV": -0.1, "depth_of_the_deepest_atom_whose_bonding_differs_from_the_bulks_angstrom": 5.5, "k_mesh": [6, 4, 1], "largest_force_eV_per_angstrom": 0.042, "relaxation_settled": true, "thickest_mixed_layer_angstrom": 2.4, "contact_atoms": 53, "contact_atoms_over_3.6_angstrom_from_the_semiconductors": 27, "structure_from_the_learned_potential": {"lattice_angstrom": [[0.0, 5.61, 0.0], [-8.097, -2.805, 0.0], [-0.048, 2.832, 35.559]], "species": ["Be", "Be", "Be", "Be", "Be", "Be", "Pd", "Pd", "Pd", "Pd", "Pd", "Pd", "Be", "Zn", "Be", "Be", "O", "Be", "O", "O", "O", "O", "O", "Zn", "Zn", "Zn", "Zn", "Be", "O", "O", "O", "O", "O", "Zn", "Zn", "Zn", "Zn", "Zn", "O", "O", "O", "O", "O", "Zn", "Zn", "Zn", "Zn", "Zn", "O", "O", "O", "O", "O", "Zn", "Zn", "Zn", "Zn", "Zn", "O", "O", "O", "O", "O", "Zn", "Zn", "Zn", "Zn", "Zn", "O", "O", "O", "O", "O", "Zn", "Zn", "Zn", "Zn", "Zn", "O", "O", "O", "O", "O", "Zn", "Zn", "Zn", "Zn", "Zn", "Zn", "Zn", "Zn", "O", "O", "O", "O", "O", "Zn", "Zn", "Be", "Be", "O", "O", "O", "O", "O", "Be", "Be", "Be", "Zn", "Be", "Pd", "Pd", "Pd", "Pd", "Pd", "Pd", "Be", "Be", "Be", "Be", "Be", "Be", "Pd", "Pd", "Pd", "Pd", "Pd", "Pd", "Be", "Be", "Be", "Be", "Be", "Be", "Pd", "Pd", "Pd", "Pd", "Pd", "Pd"], "cartesian_positions_angstrom": [[-6.464, 0.054, -15.391], [-6.486, 2.889, -15.357], [-3.772, 0.027, -15.34], [-1.113, 2.882, -15.322], [-3.718, 2.96, -15.318], [-1.116, 0.07, -15.3], [-5.162, 1.486, -14.096], [-2.416, 1.534, -13.958], [-7.858, 1.421, -13.934], [-7.843, -1.372, -13.937], [-5.085, -1.337, -13.923], [-2.418, 4.367, -13.788], [-1.168, 2.858, -12.38], [-6.467, 0.009, -12.333], [-0.239, -0.017, -12.234], [-3.666, 0.068, -12.063], [-3.823, 1.613, -12.084], [-4.596, 2.947, -12.022], [-1.462, 2.75, -10.857], [-0.08, 5.58, -10.727], [-5.001, 3.183, -10.534], [-3.478, -0.282, -10.532], [-6.242, -0.014, -10.402], [-3.237, 1.832, -10.151], [-1.724, 4.572, -10.092], [-7.973, -0.953, -10.042], [-6.44, 1.93, -10.035], [-4.894, -0.918, -9.89], [-4.857, -0.928, -8.255], [-3.225, 1.876, -8.222], [-1.625, 4.655, -8.151], [-8.096, -0.948, -8.113], [-6.485, 1.894, -8.092], [-6.452, -0.0, -7.514], [-3.258, -0.002, -7.542], [-4.839, 2.835, -7.529], [-1.623, 2.79, -7.483], [-0.025, 5.595, -7.464], [-6.47, 0.0, -5.55], [-3.244, 0.005, -5.578], [-4.848, 2.813, -5.565], [-0.008, 0.0, -5.514], [-1.624, 2.803, -5.535], [0.007, 1.877, -4.894], [-4.854, -0.934, -4.895], [-6.468, 1.872, -4.902], [-1.635, 4.677, -4.893], [-3.246, 1.864, -4.895], [0.0, 1.87, -2.929], [-4.858, -0.935, -2.929], [-6.478, 1.87, -2.929], [-1.619, 4.675, -2.929], [-3.239, 1.87, -2.929], [-6.478, 0.0, -2.296], [-3.239, 0.0, -2.296], [-4.858, 2.805, -2.296], [0.0, 0.0, -2.296], [-1.619, 2.805, -2.296], [-6.478, 0.0, -0.316], [-3.239, 0.0, -0.316], [-4.858, 2.805, -0.316], [0.0, 0.0, -0.316], [-1.619, 2.805, -0.316], [0.0, 1.87, 0.316], [-4.858, -0.935, 0.316], [-6.478, 1.87, 0.316], [-1.619, 4.675, 0.316], [-3.239, 1.87, 0.316], [0.0, 1.87, 2.296], [-4.858, -0.935, 2.296], [-6.478, 1.87, 2.296], [-1.619, 4.675, 2.296], [-3.239, 1.87, 2.296], [-6.478, 0.0, 2.929], [-3.239, 0.0, 2.929], [-4.858, 2.805, 2.929], [0.0, 0.0, 2.929], [-1.619, 2.805, 2.929], [-6.477, -0.013, 4.94], [-3.234, 0.017, 4.905], [-4.836, 2.794, 4.978], [-0.027, -0.018, 4.949], [-1.646, 2.82, 4.923], [-0.038, 1.872, 5.492], [-4.82, -0.918, 5.518], [-6.483, 1.873, 5.286], [-1.67, 4.668, 5.599], [-3.198, 1.834, 5.603], [-8.312, -2.664, 8.242], [-6.491, -0.063, 8.081], [-1.601, 2.857, 8.172], [-1.725, 4.692, 7.56], [-3.176, 1.809, 7.612], [-8.129, -0.892, 7.448], [-6.507, 1.94, 8.322], [-4.842, -0.908, 7.482], [-3.313, 0.0, 8.578], [-4.719, 2.854, 8.008], [0.53, 2.806, 10.642], [-6.26, 2.17, 9.894], [-1.068, 2.946, 10.159], [-7.282, 1.538, 10.827], [-6.637, -0.929, 9.885], [-4.839, 2.833, 10.171], [-1.198, 0.247, 10.017], [-0.788, 4.51, 10.664], [-1.435, 1.547, 10.803], [-5.281, 4.332, 10.423], [-3.684, 0.147, 11.143], [-3.984, 2.76, 11.497], [-7.851, 1.548, 13.074], [-5.168, 4.331, 12.938], [-2.482, 1.531, 12.886], [-5.179, 1.485, 13.064], [-7.893, -1.253, 12.979], [-2.454, 4.284, 12.925], [-1.138, 5.729, 14.326], [-6.518, 2.982, 14.358], [-1.09, 2.908, 14.341], [-3.838, 2.938, 14.298], [-3.792, 0.074, 14.307], [-6.568, 0.047, 14.383], [-2.473, 1.512, 15.794], [-5.173, 1.505, 15.868], [-7.875, 1.513, 15.844], [-2.481, 4.31, 15.85], [-5.173, 4.316, 15.854], [-7.878, -1.306, 15.9], [-1.148, 5.704, 17.285], [-3.805, 0.11, 17.27], [-6.53, 0.105, 17.289], [-1.135, 2.922, 17.279], [-3.818, 2.907, 17.274], [-6.517, 2.909, 17.299], [-2.472, 1.511, 18.71], [-5.165, 1.502, 18.72], [-7.871, 1.505, 18.714], [-2.48, 4.31, 18.751], [-5.166, 4.315, 18.701], [-7.887, -1.303, 18.75]]}, "structure_relaxed_in_r2scan": {"lattice_angstrom": [[0.0, 5.61, 0.0], [-8.097, -2.805, 0.0], [-0.044, 2.84, 35.563]], "species": ["Be", "Be", "Be", "Be", "Be", "Be", "Pd", "Pd", "Pd", "Pd", "Pd", "Pd", "Be", "Zn", "Be", "Be", "O", "Be", "O", "O", "O", "O", "O", "Zn", "Zn", "Zn", "Zn", "Be", "O", "O", "O", "O", "O", "Zn", "Zn", "Zn", "Zn", "Zn", "O", "O", "O", "O", "O", "Zn", "Zn", "Zn", "Zn", "Zn", "O", "O", "O", "O", "O", "Zn", "Zn", "Zn", "Zn", "Zn", "O", "O", "O", "O", "O", "Zn", "Zn", "Zn", "Zn", "Zn", "O", "O", "O", "O", "O", "Zn", "Zn", "Zn", "Zn", "Zn", "O", "O", "O", "O", "O", "Zn", "Zn", "Zn", "Zn", "Zn", "Zn", "Zn", "Zn", "O", "O", "O", "O", "O", "Zn", "Zn", "Be", "Be", "O", "O", "O", "O", "O", "Be", "Be", "Be", "Zn", "Be", "Pd", "Pd", "Pd", "Pd", "Pd", "Pd", "Be", "Be", "Be", "Be", "Be", "Be", "Pd", "Pd", "Pd", "Pd", "Pd", "Pd", "Be", "Be", "Be", "Be", "Be", "Be", "Pd", "Pd", "Pd", "Pd", "Pd", "Pd"], "cartesian_positions_angstrom": [[-6.46, 0.057, -15.374], [-6.489, 2.871, -15.338], [-3.76, 0.032, -15.321], [-1.122, 2.868, -15.309], [-3.697, 2.945, -15.297], [-1.116, 0.078, -15.292], [-5.152, 1.482, -14.098], [-2.396, 1.512, -13.959], [-7.852, 1.424, -13.931], [-7.831, -1.367, -13.934], [-5.08, -1.344, -13.931], [-2.411, 4.354, -13.787], [-1.182, 2.851, -12.372], [-6.449, 0.007, -12.343], [-0.233, 0.001, -12.236], [-3.64, 0.071, -12.064], [-3.852, 1.605, -12.055], [-4.608, 2.946, -12.025], [-1.454, 2.753, -10.844], [-0.09, 5.582, -10.722], [-5.018, 3.192, -10.534], [-3.475, -0.287, -10.528], [-6.248, -0.008, -10.402], [-3.241, 1.835, -10.156], [-1.726, 4.574, -10.087], [-7.97, -0.952, -10.038], [-6.445, 1.934, -10.04], [-4.895, -0.916, -9.9], [-4.861, -0.924, -8.256], [-3.226, 1.878, -8.222], [-1.622, 4.654, -8.139], [-8.1, -0.949, -8.103], [-6.49, 1.896, -8.086], [-6.453, 0.003, -7.519], [-3.26, -0.001, -7.552], [-4.842, 2.839, -7.54], [-1.624, 2.79, -7.485], [-0.025, 5.597, -7.462], [-6.468, -0.001, -5.548], [-3.247, 0.004, -5.579], [-4.848, 2.813, -5.568], [-0.008, -0.001, -5.505], [-1.626, 2.802, -5.529], [0.007, 1.878, -4.898], [-4.854, -0.935, -4.899], [-6.466, 1.873, -4.907], [-1.637, 4.678, -4.898], [-3.247, 1.863, -4.9], [0.0, 1.87, -2.929], [-4.858, -0.935, -2.929], [-6.478, 1.87, -2.929], [-1.619, 4.675, -2.929], [-3.239, 1.87, -2.929], [-6.478, 0.0, -2.296], [-3.239, 0.0, -2.296], [-4.858, 2.805, -2.296], [0.0, 0.0, -2.296], [-1.619, 2.805, -2.296], [-6.478, 0.0, -0.316], [-3.239, 0.0, -0.316], [-4.858, 2.805, -0.316], [0.0, 0.0, -0.316], [-1.619, 2.805, -0.316], [0.0, 1.87, 0.316], [-4.858, -0.935, 0.316], [-6.478, 1.87, 0.316], [-1.619, 4.675, 0.316], [-3.239, 1.87, 0.316], [0.0, 1.87, 2.296], [-4.858, -0.935, 2.296], [-6.478, 1.87, 2.296], [-1.619, 4.675, 2.296], [-3.239, 1.87, 2.296], [-6.478, 0.0, 2.929], [-3.239, 0.0, 2.929], [-4.858, 2.805, 2.929], [0.0, 0.0, 2.929], [-1.619, 2.805, 2.929], [-6.476, -0.001, 4.93], [-3.231, 0.016, 4.892], [-4.838, 2.788, 4.966], [-0.024, -0.02, 4.94], [-1.652, 2.818, 4.908], [-0.039, 1.877, 5.486], [-4.817, -0.915, 5.527], [-6.484, 1.88, 5.285], [-1.673, 4.665, 5.605], [-3.198, 1.828, 5.621], [-8.313, -2.645, 8.24], [-6.482, -0.066, 8.094], [-1.593, 2.864, 8.187], [-1.729, 4.701, 7.556], [-3.179, 1.822, 7.619], [-8.128, -0.885, 7.429], [-6.513, 1.948, 8.322], [-4.838, -0.905, 7.476], [-3.32, 0.003, 8.58], [-4.714, 2.871, 8.051], [0.52, 2.797, 10.654], [-6.265, 2.14, 9.885], [-1.078, 2.943, 10.16], [-7.301, 1.529, 10.815], [-6.653, -0.924, 9.875], [-4.866, 2.829, 10.184], [-1.176, 0.26, 10.008], [-0.789, 4.514, 10.639], [-1.419, 1.542, 10.827], [-5.345, 4.313, 10.516], [-3.673, 0.132, 11.144], [-4.024, 2.746, 11.513], [-7.84, 1.542, 13.085], [-5.154, 4.333, 12.952], [-2.48, 1.526, 12.904], [-5.163, 1.478, 13.097], [-7.887, -1.263, 12.977], [-2.453, 4.286, 12.937], [-1.142, 5.716, 14.312], [-6.497, 2.98, 14.348], [-1.083, 2.907, 14.313], [-3.825, 2.93, 14.317], [-3.769, 0.078, 14.332], [-6.568, 0.043, 14.38], [-2.458, 1.513, 15.812], [-5.162, 1.508, 15.912], [-7.86, 1.51, 15.869], [-2.47, 4.306, 15.855], [-5.169, 4.318, 15.853], [-7.873, -1.31, 15.913], [-1.144, 5.691, 17.297], [-3.793, 0.1, 17.269], [-6.524, 0.103, 17.3], [-1.123, 2.934, 17.29], [-3.814, 2.914, 17.278], [-6.512, 2.912, 17.31], [-2.467, 1.517, 18.726], [-5.158, 1.499, 18.756], [-7.866, 1.507, 18.746], [-2.48, 4.314, 18.741], [-5.168, 4.315, 18.698], [-7.886, -1.303, 18.768]]}}], "notes_on_the_results": {"notes": ["in cell 2 one or more of the contact's atoms have at least four O neighbours, as in their oxide, which the mixed layer's thickness can miss; the barrier is that of this reacted interface", "in cells 1 and 2 the two interfaces together hold much more O than the semiconductor's formula gives, as the search could add and remove atoms; a real contact with less O to draw on could have another barrier", "at electron barriers under 0.37 eV the Fermi level is inside r²SCAN's own conduction band, whose electrons may hold the barrier up", "in all of its cells the two crystals have mixed, so the interface isn't abrupt: the barrier there is that of the mixed layer found, and not of the contact's own crystal and face, and the interface energy includes the heat of that reaction, as far as this thin cell and short search let it go", "the search could add or remove atoms at the chemical potentials given, as if from a reservoir, and the interface energy includes what that gained; had the two crystals been their only source, with pure elements left over, the same cells would give 0.16 J/m², or less if those elements reacted in turn"]}, "run_times": ["structure search with the learned potential PET-MAD, 7 runs (115 to 206 atoms): 447 to 1,236 s each on 16 vCPUs (AMD EPYC, Intel Xeon).", "r²SCAN relaxation in our DFT code, 2 runs (140 to 193 atoms): 141 to 257 s each on 16 vCPUs (AMD EPYC).", "r²SCAN single point in our DFT code (193 atoms): 667 s on 16 vCPUs (AMD EPYC).", "r²SCAN single point in our DFT code (140 atoms): 152 s on 16 vCPUs (AMD EPYC)."]}